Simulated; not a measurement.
{"material": "amorphous SiO₂/largely crystalline HfO₂ with an oxide layer of 75% B and 25% Sn", "family": "dipole layers between amorphous silica and largely crystalline hafnia", "design": {"dopant": "Sn", "codopant": "B", "share": 75}, "added_cations_1e14_per_cm2": {"B": 5.44, "Sn": 1.81}, "method": "Learned potentials made this structure. NEP89 quenched the two films, and PET-MAD relaxed them, and then, with every mass set to 25 u, melted the middle of the stack at 5000 K, held it at 3200 K for 4.5 ps, cooled it to 1400 K in 9 ps and then to 100 K, and relaxed it. r²SCAN at 500 eV (PAW, Γ point, dipole correction) then relaxed it for up to 12 steps, towards 0.12 eV/Å. Atoms tagged 0 stayed where the potentials put them, and those tagged 2 moved as one body. The undoped stacks' and crystalline oxides' values were calculated beforehand in the DFT code, with the same PAW files. A threshold shift is the vacuum step of a blank, which is the same stack with a layer of HfO₂, less this stack's.", "check_against_measurements": "This method missed its check: for six elements, differences between mean shifts were 0.32 V off, where 0.25 was allowed and predicting no change gives 0.44. That supports a large change's direction, and not its size. The other quantities are unchecked. No measured shift was compared for B. No measured shift was compared for Sn.", "limits": "There is no silicon channel, gate metal or fixed charge, and the layer was put at the interface by hand. The potentials have no explicit long-range electrostatics. PET-MAD's energies favour large dipoles more than r²SCAN's do, so it probably exaggerates differences between layers. The slab's free faces can set its gap. The melt's height is fixed by an assumed volume for each oxide, which the added thickness mostly repeats.", "note": "This is one small glass. Its step scatters from glass to glass by 0.6 to 1.2 V, depending on the layer, so only the mean of many is a prediction. A state's shares are as the DFT code divides it among the atoms, and another division would give other shares.", "zero_of_the_shifts": "The blank only adds HfO₂ to HfO₂, which should shift nothing, yet its vacuum step lies 0.26 ± 0.05 V from that of the stack with no layer, for an unknown cause. So the zero of these shifts is unsure by about that much, and those from the blank were mostly more negative than the measured ones. This layer's mean shift is negative from the blank and positive from the stack with no layer, so the calculation doesn't show which way it moves a threshold.", "threshold_shift_of_all_cells_V": {"mean": -0.013, "standard_error": 0.08, "cells": 111, "mean_from_the_stack_with_no_layer": 0.24}, "r2SCAN": {"vacuum_step_hafnia_less_silica_eV": -0.842, "slab_gap_eV": 2.655, "highest_filled_state_shares": {"Si": 0.0, "O": 0.95, "Hf": 0.05, "B": 0.0, "Sn": 0.0}, "lowest_empty_state_shares": {"Si": 0.05, "O": 0.51, "Hf": 0.01, "B": 0.02, "Sn": 0.41}, "threshold_shift_V": -0.684, "largest_force_left_eV_per_angstrom": 0.092, "dopants": {"B": {"effective_coordination_number": 3.12, "oxygen_bond_angstrom": 1.384, "share_of_its_oxygens_on_Si": 0.22, "share_of_its_oxygens_on_Hf": 0.78}, "Sn": {"effective_coordination_number": 4.15, "oxygen_bond_angstrom": 1.961, "share_of_its_oxygens_on_Si": 0.89, "share_of_its_oxygens_on_Hf": 0.11}}, "Si_O_Si_bridges": 39, "oxygens_on_one_Si": 18, "O_O_bonds": 0}, "structure_from_the_learned_potentials": {"cell_angstrom": [10.5, 10.5, 29.0], "elements": "Si Si O O Si O Si O Si Si O O O O O O Si O O Si O O Si O O O O O Si O O O O Si O O Si Si O O Si O Si Si O O Si Si O O O O O O Si O O O O O O O Si O O Si O Si Si O O Si O O O Hf Hf O Hf Hf O Hf Hf O O O O O O Hf O O O O O O O O O Hf Hf O O O Hf Hf O O O Hf O O O O Hf O Hf O O Hf Hf O Hf Hf Hf Hf O O O O O Hf O Hf O O O O O Hf O O O Hf B O Sn O O O O B O O B O B O O O O O B Sn B", "tags": "101011110001111000100001101100000001100111100011101010011100011000010001112212221112122122111221222121121112122221211122121121211122221121211122111111111111111111111", "positions_angstrom": [[1.062, 1.545, 12.484], [3.743, 7.962, 6.198], [0.212, 5.744, 12.86], [6.683, 7.696, 8.093], [10.289, 4.286, 13.486], [1.18, 7.728, 9.583], [7.496, 8.529, 10.585], [2.72, 5.625, 9.241], [7.82, 4.75, 7.251], [2.595, 2.684, 7.528], [5.491, 1.182, 6.365], [7.902, 4.876, 16.074], [4.368, 6.179, 15.303], [5.215, 2.786, 12.456], [4.793, 0.302, 10.895], [7.615, 5.301, 8.77], [2.109, 6.927, 8.508], [10.08, 1.79, 8.364], [6.71, 7.087, 10.413], [6.416, 6.373, 8.978], [4.412, 10.348, 8.327], [3.906, 3.559, 7.847], [4.159, 0.345, 6.79], [6.805, 9.686, 9.684], [7.197, 8.895, 12.115], [9.396, 4.462, 7.088], [6.04, 5.23, 12.248], [3.558, 4.845, 12.919], [6.806, 7.455, 6.482], [1.114, 6.364, 7.376], [6.284, 1.548, 8.861], [2.072, 2.208, 8.964], [2.573, 7.153, 5.346], [4.028, 4.717, 8.968], [5.128, 5.672, 8.315], [0.598, 1.686, 10.946], [10.379, 8.71, 9.43], [6.64, 1.864, 7.296], [7.368, 5.939, 6.226], [2.616, 1.203, 12.798], [6.588, 3.941, 16.377], [0.182, 0.341, 13.119], [0.587, 7.001, 13.845], [9.496, 8.738, 6.554], [3.752, 9.564, 5.898], [1.523, 3.654, 6.854], [4.794, 4.253, 12.0], [0.744, 1.309, 9.398], [4.442, 4.186, 10.426], [0.493, 5.216, 5.158], [2.786, 4.312, 15.451], [6.892, 3.44, 7.018], [3.032, 9.706, 15.84], [9.544, 8.254, 8.115], [1.056, 6.641, 5.784], [8.721, 4.051, 13.219], [9.144, 8.566, 10.497], [0.607, 10.176, 9.353], [3.296, 7.754, 7.763], [2.926, 1.389, 6.637], [8.011, 1.134, 6.898], [0.537, 8.48, 13.166], [3.213, 5.465, 14.352], [10.473, 7.84, 5.601], [5.292, 7.533, 5.866], [9.605, 1.288, 6.87], [10.063, 10.273, 6.488], [5.56, 0.209, 9.471], [0.107, 3.94, 6.15], [7.954, 8.522, 6.011], [10.096, 2.412, 5.762], [6.772, 8.414, 13.575], [0.1, 2.225, 20.024], [1.357, 5.986, 17.122], [1.905, 4.031, 22.025], [8.625, 0.53, 23.407], [9.495, 0.503, 16.252], [4.623, 7.535, 21.831], [3.378, 0.532, 23.416], [6.039, 2.281, 22.306], [2.381, 1.665, 17.301], [1.17, 3.315, 16.381], [2.127, 10.038, 17.537], [9.876, 4.034, 21.82], [4.038, 5.529, 19.219], [9.874, 0.532, 21.824], [4.674, 2.285, 23.783], [7.932, 4.058, 19.305], [4.624, 0.535, 21.828], [0.792, 5.782, 22.306], [0.093, 1.879, 15.619], [6.676, 2.656, 17.396], [7.391, 0.886, 15.95], [9.873, 7.533, 21.821], [1.904, 7.534, 22.026], [1.02, 8.188, 18.01], [9.922, 2.284, 23.78], [7.482, 9.283, 23.83], [7.482, 5.778, 23.835], [4.381, 8.296, 15.572], [6.039, 9.282, 22.308], [10.123, 6.996, 15.137], [8.42, 1.094, 18.043], [2.231, 2.282, 23.842], [10.078, 7.669, 19.604], [9.715, 0.4, 19.646], [2.528, 3.825, 17.958], [2.232, 9.282, 23.841], [0.492, 9.415, 20.198], [3.376, 7.532, 23.418], [7.154, 0.532, 22.015], [4.624, 4.039, 21.831], [1.904, 0.532, 22.028], [5.938, 9.471, 20.181], [0.791, 2.281, 22.31], [0.199, 0.165, 17.838], [9.664, 5.768, 16.592], [6.115, 5.728, 20.202], [9.923, 9.278, 23.781], [8.628, 7.528, 23.407], [9.815, 4.054, 19.656], [7.481, 2.279, 23.829], [3.594, 5.433, 17.234], [6.696, 8.845, 18.45], [0.79, 9.281, 22.309], [5.956, 3.858, 19.342], [7.154, 4.032, 22.016], [3.301, 10.165, 19.024], [10.267, 4.008, 17.65], [2.164, 6.713, 14.242], [7.151, 7.53, 22.023], [3.376, 4.032, 23.417], [9.923, 5.779, 23.778], [8.627, 4.029, 23.405], [0.286, 5.808, 20.106], [3.125, 7.47, 17.232], [4.674, 5.782, 23.792], [8.561, 9.12, 19.314], [2.231, 5.782, 23.837], [4.87, 0.601, 19.731], [9.018, 6.807, 18.131], [5.976, 8.675, 16.558], [4.676, 9.284, 23.787], [6.037, 5.779, 22.314], [3.075, 2.567, 18.081], [10.317, 9.636, 15.119], [4.546, 1.014, 12.684], [6.163, 2.137, 20.255], [0.712, 3.032, 13.063], [0.074, 4.452, 15.091], [5.517, 0.688, 14.393], [5.116, 6.347, 19.473], [6.051, 3.775, 14.875], [6.15, 0.373, 18.051], [1.771, 7.228, 17.432], [5.402, 7.398, 18.716], [6.698, 0.233, 14.898], [7.406, 7.013, 14.069], [5.527, 4.712, 17.362], [5.157, 8.479, 13.748], [7.414, 9.663, 14.46], [4.183, 2.406, 18.816], [7.1, 1.268, 17.448], [7.171, 5.078, 13.82], [0.19, 9.653, 13.807]]}, "structure_after_r2SCAN": {"cell_angstrom": [10.5, 10.5, 29.0], "elements": "Si Si O O Si O Si O Si Si O O O O O O Si O O Si O O Si O O O O O Si O O O O Si O O Si Si O O Si O Si Si O O Si Si O O O O O O Si O O O O O O O Si O O Si O Si Si O O Si O O O Hf Hf O Hf Hf O Hf Hf O O O O O O Hf O O O O O O O O O Hf Hf O O O Hf Hf O O O Hf O O O O Hf O Hf O O Hf Hf O Hf Hf Hf Hf O O O O O Hf O Hf O O O O O Hf O O O Hf B O Sn O O O O B O O B O B O O O O O B Sn B", "tags": "101011110001111000100001101100000001100111100011101010011100011000010001112212221112122122111221222121121112122221211122121121211122221121211122111111111111111111111", "positions_angstrom": [[0.978, 1.644, 12.491], [3.743, 7.962, 6.198], [0.049, 5.839, 12.873], [6.683, 7.696, 8.093], [10.153, 4.374, 13.502], [1.177, 7.737, 9.577], [7.471, 8.524, 10.616], [2.716, 5.623, 9.233], [7.82, 4.75, 7.251], [2.595, 2.684, 7.528], [5.491, 1.182, 6.365], [7.763, 4.965, 16.115], [4.238, 6.272, 15.314], [5.153, 2.845, 12.496], [4.755, 0.391, 10.896], [7.615, 5.301, 8.77], [2.109, 6.927, 8.508], [10.08, 1.79, 8.364], [6.695, 7.082, 10.415], [6.416, 6.373, 8.978], [4.412, 10.348, 8.327], [3.906, 3.559, 7.847], [4.159, 0.345, 6.79], [6.754, 9.685, 9.737], [7.192, 8.868, 12.154], [9.396, 4.462, 7.088], [5.969, 5.296, 12.283], [3.485, 4.911, 12.924], [6.806, 7.455, 6.482], [1.114, 6.364, 7.376], [6.284, 1.548, 8.861], [2.072, 2.208, 8.964], [2.573, 7.153, 5.346], [4.028, 4.717, 8.968], [5.128, 5.672, 8.315], [0.549, 1.753, 10.94], [10.367, 8.715, 9.441], [6.64, 1.864, 7.296], [7.368, 5.939, 6.226], [2.541, 1.331, 12.798], [6.444, 4.038, 16.428], [0.128, 0.434, 13.14], [0.469, 7.084, 13.859], [9.496, 8.738, 6.554], [3.752, 9.564, 5.898], [1.523, 3.654, 6.854], [4.732, 4.31, 12.024], [0.735, 1.324, 9.411], [4.424, 4.208, 10.439], [0.493, 5.216, 5.158], [2.642, 4.398, 15.45], [6.892, 3.44, 7.018], [2.922, 9.829, 15.846], [9.544, 8.254, 8.115], [1.056, 6.641, 5.784], [8.585, 4.114, 13.266], [9.119, 8.573, 10.496], [0.59, 10.188, 9.389], [3.296, 7.754, 7.763], [2.926, 1.389, 6.637], [8.011, 1.134, 6.898], [0.435, 8.572, 13.193], [3.104, 5.534, 14.352], [10.473, 7.84, 5.601], [5.292, 7.533, 5.866], [9.605, 1.288, 6.87], [10.063, 10.273, 6.488], [5.54, 0.228, 9.484], [0.107, 3.94, 6.15], [7.954, 8.522, 6.011], [10.096, 2.412, 5.762], [6.687, 8.481, 13.614], [-0.087, 2.347, 20.064], [1.199, 6.098, 17.148], [1.683, 4.156, 22.064], [8.402, 0.655, 23.446], [9.332, 0.556, 16.29], [4.401, 7.661, 21.87], [3.156, 0.658, 23.455], [5.816, 2.407, 22.345], [2.208, 1.768, 17.305], [0.995, 3.418, 16.407], [1.967, 10.148, 17.525], [9.653, 4.16, 21.86], [3.842, 5.67, 19.223], [9.652, 0.658, 21.864], [4.452, 2.411, 23.822], [7.751, 4.192, 19.344], [4.401, 0.661, 21.868], [0.569, 5.908, 22.346], [-0.159, 2.005, 15.687], [6.523, 2.75, 17.432], [7.23, 0.953, 15.999], [9.65, 7.659, 21.86], [1.682, 7.66, 22.065], [0.884, 8.293, 18.066], [9.7, 2.41, 23.82], [7.26, 9.408, 23.869], [7.259, 5.903, 23.874], [4.255, 8.41, 15.575], [5.816, 9.408, 22.348], [10.016, 7.103, 15.159], [8.245, 1.179, 18.091], [2.009, 2.408, 23.881], [9.91, 7.795, 19.632], [9.538, 0.518, 19.676], [2.373, 3.934, 17.95], [2.01, 9.408, 23.88], [0.299, 9.533, 20.236], [3.154, 7.658, 23.457], [6.931, 0.657, 22.054], [4.402, 4.165, 21.87], [1.681, 0.658, 22.067], [5.746, 9.59, 20.208], [0.569, 2.407, 22.349], [0.036, 0.264, 17.873], [9.526, 5.89, 16.623], [5.906, 5.864, 20.241], [9.701, 9.404, 23.82], [8.405, 7.654, 23.446], [9.635, 4.173, 19.693], [7.258, 2.405, 23.869], [3.441, 5.545, 17.245], [6.528, 8.976, 18.489], [0.568, 9.407, 22.348], [5.778, 3.986, 19.389], [6.932, 4.158, 22.055], [3.134, 10.273, 19.006], [10.118, 4.141, 17.688], [2.048, 6.773, 14.213], [6.928, 7.656, 22.062], [3.154, 4.157, 23.456], [9.7, 5.905, 23.817], [8.404, 4.155, 23.445], [0.087, 5.929, 20.14], [2.966, 7.581, 17.208], [4.451, 5.908, 23.832], [8.383, 9.231, 19.354], [2.008, 5.908, 23.876], [4.677, 0.719, 19.769], [8.861, 6.954, 18.125], [5.84, 8.799, 16.565], [4.453, 9.41, 23.826], [5.814, 5.905, 22.353], [2.912, 2.674, 18.075], [10.292, 9.762, 15.165], [4.465, 1.078, 12.692], [5.958, 2.262, 20.295], [0.583, 3.125, 13.062], [-0.058, 4.561, 15.104], [5.386, 0.759, 14.423], [4.922, 6.483, 19.492], [5.904, 3.872, 14.927], [5.964, 0.484, 18.088], [1.618, 7.34, 17.455], [5.227, 7.526, 18.726], [6.566, 0.307, 14.932], [7.272, 7.083, 14.176], [5.377, 4.818, 17.4], [5.068, 8.569, 13.752], [7.313, 9.762, 14.469], [4.014, 2.507, 18.814], [6.932, 1.361, 17.486], [7.052, 5.152, 13.885], [0.131, 9.752, 13.841]]}, "run_times": ["melt and quench of 2 cells with the learned potential PET-MAD, 64 runs (165 atoms): 3,891 to 7,274 s each on 4 vCPUs (AMD EPYC).", "r²SCAN relaxation, 127 runs (165 atoms): 132 to 909 s each on 16 vCPUs (AMD EPYC, Intel Xeon).", "HSE06 single point, 4 runs (165 atoms): 714 to 772 s each on 16 vCPUs (Intel Xeon)."]}